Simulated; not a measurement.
{"formula": "LiUSn2S5", "space_group": "Cmc2_1", "property": "electric field gradients and quadrupole couplings", "method": {"name": "r²SCAN+rVV10", "program": "dft", "known_error": "In our tests on 74 crystals, none a known magnet or with a U, 83 quadrupole couplings lay typically 10% from the measured ones, but small ones can be far off, and in four salts with nearly degenerate d orbitals Fe's Mössbauer splittings were mostly 1.6 to 3 times too large."}, "notes": ["The gradients are for atoms at rest. Vzz is the tensor's principal value of largest size. A coupling is the size of eQVzz/h, for the isotope's tabulated quadrupole moment Q (Stone, IAEA, INDC(NDS)-0833, 2021). A site's number counts its element's sites in the structure's order.", "Spin–orbit coupling is left out, which can move the gradients at and beside U and Sn. In our tests it moved some heavy elements' by next to nothing, and Bi's in Bi₂Se₃ by over half.", "The gradients are those of the magnetic state, whose order, uneven filling of the orbitals or slight distortion can give a site a gradient or an asymmetry that the structure's symmetry forbids. Where it makes a site's atoms differ, the largest is given. An NQR line leaves out the hyperfine field of that order, which would split it.", "The remaining notes are on the crystal's structure and ground state.", "A partly filled 5f shell has several states in r²SCAN, and a calculation can end in one that is up to 0.1 eV per atom above the lowest, with another gap and another ranking of the magnetic orders.", "The ground state's moments on uranium are the spins alone, without the orbital moments that spin–orbit coupling brings. The real moments on uranium, and their order, may be quite different, or they may vanish.", "r²SCAN puts the filled 5f levels of uranium too high and the empty ones too low, so the real gap may be much wider than r²SCAN's.", "The ground state's band edges weren't searched for again with spin–orbit coupling, so its gap with that may be too wide. The ground state's two gaps alone don't show whether spin–orbit coupling has inverted the bands.", "r²SCAN+rVV10 can choose the wrong magnetic order, or give one to a crystal that really has none."], "caution": "Some of these results are doubtful; see the notes after them.", "values": {"sites": {"Li": {"Vzz_1e21_V_per_m2": -0.121, "asymmetry": 0.62, "Vzz_axis": "towards a neighbouring S", "isotope": "7Li", "quadrupole_coupling_size_MHz": 0.117, "highest_NQR_line_MHz": 0.062}, "U": {"Vzz_1e21_V_per_m2": null}, "Sn1": {"Vzz_1e21_V_per_m2": 7.37, "asymmetry": 0.51}, "Sn2": {"Vzz_1e21_V_per_m2": 15.1, "asymmetry": 0.72}, "S1": {"Vzz_1e21_V_per_m2": -8.54, "asymmetry": 0.65, "isotope": "33S", "quadrupole_coupling_size_MHz": 14.3, "highest_NQR_line_MHz": 7.65}, "S2": {"Vzz_1e21_V_per_m2": -5.77, "asymmetry": 0.26, "isotope": "33S", "quadrupole_coupling_size_MHz": 9.69, "highest_NQR_line_MHz": 4.9}, "S3": {"Vzz_1e21_V_per_m2": -0.62, "asymmetry": 0.74, "isotope": "33S", "quadrupole_coupling_size_MHz": 1.04, "highest_NQR_line_MHz": 0.565}, "S4": {"Vzz_1e21_V_per_m2": 4.3, "asymmetry": 0.17, "isotope": "33S", "quadrupole_coupling_size_MHz": 7.22, "highest_NQR_line_MHz": 3.63}, "S5": {"Vzz_1e21_V_per_m2": 4.94, "asymmetry": 0.81, "isotope": "33S", "quadrupole_coupling_size_MHz": 8.29, "highest_NQR_line_MHz": 4.58}}}, "structure": {"cell": {"a": 3.973, "b": 17.21, "c": 12.738}, "sites": [["Li", "4a", 0, 0.0546, 0], ["U", "4a", 0, 0.2848, 0.4298], ["Sn", "4a", 0, 0.3952, 0.8073], ["Sn", "4a", 0, 0.4057, 0.1795], ["S", "4a", 0, 0.0044, 0.175], ["S", "4a", 0, 0.1322, 0.4459], ["S", "4a", 0, 0.1978, 0.0595], ["S", "4a", 0, 0.2353, 0.7932], ["S", "4a", 0, 0.4334, 0.3916]], "relaxed_in": "r²SCAN+rVV10", "starting_structure": "a calculated one from the Alexandria database"}, "ground_state": {"method": "r²SCAN+rVV10", "program": "dft", "energy_above_hull_meV_per_atom": 81, "magnetic_order": "antiferromagnetic"}, "notes_on_the_results": {"notes": ["In 10²¹ V/m², Vzz comes out as +24.8 (asymmetry 0.50) at U. That isn't given as a value, since the f shell may be partly filled, and this calculation can't be relied on for which of its orbitals are filled.", "Where the asymmetry is near 1, Vzz's sign and axis say little."]}, "run_times": {"this_property": ["r²SCAN+rVV10 single point with electric field gradients (36 atoms, 120 k-points, spin-polarised): 11 min on 16 vCPUs (Intel Xeon)."]}}